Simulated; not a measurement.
{"formula": "Ag2In2SiS6", "space_group": "Cc", "property": "surface energy and band edges", "of": {"face": "(1 1 -1)", "terminations": ["AgS, with InS at 0.14 Å beneath it as cut", "AgInS6, with Si at 0.61 Å beneath it as cut"]}, "method": {"name": "r²SCAN on a slab", "program": "dft"}, "notes": ["The cut breaks 3.4 Ag–S (2.54 to 2.75 Å) and 3.4 In–S (2.48 to 2.53 Å) bonds per nm², for the two new faces together.", "The slab's two sides differ, so its energy and stress are their means, and any pair of numbers is in the order of the terminations.", "The slab is bare and stoichiometric. A learned potential (PET-OMat) chose its cut.", "The remaining notes are on the crystal's structure and ground state.", "r²SCAN puts Cu's and Ag's filled d levels too high, so such a compound's gap is typically 0.6 to 1.1 eV too narrow, and can close."], "caution": "Some of these results are doubtful; see the notes after them.", "values": {"mean_surface_energy_J_per_m2": null, "ionisation_energy_eV": null, "electron_affinity_eV": null}, "structure": {"cell": {"a": 12.247, "b": 7.209, "c": 12.225, "beta": 109.39}, "sites": [["Ag", "4a", 0, 0.0871, 0], ["Ag", "4a", 0.1998, 0.2908, 0.6515], ["In", "4a", 0.019, 0.4055, 0.3023], ["In", "4a", 0.3388, 0.0616, 0.0001], ["Si", "4a", 0.2722, 0.2327, 0.2445], ["S", "4a", 0.0087, 0.2633, 0.4838], ["S", "4a", 0.2021, 0.2564, 0.0613], ["S", "4a", 0.2011, 0.003, 0.7994], ["S", "4a", 0.2231, 0.474, 0.3183], ["S", "4a", 0.393, 0.2293, 0.6156], ["S", "4a", 0.4551, 0.2401, 0.2957]], "relaxed_in": "r²SCAN", "starting_structure": "a calculated one from the Materials Project", "slab": {"atoms": 66, "thickness_A": 17.5, "surface_cell": {"a": 7.11, "b": 12.26, "gamma": 89.8}}}, "ground_state": {"method": "r²SCAN", "program": "dft", "energy_above_hull_meV_per_atom": 0, "magnetic_order": "none"}, "notes_on_the_results": {"notes": ["As cut, the slab has an electric field inside, from a polar cut or from charge that passes between its sides, and it wasn't relaxed. Another termination of this face needn't have one. Such a field tilts a slab's levels, and makes its energy depend on its thickness. So its figures are unreliable, and none is given as a value."], "on_the_method": {"known_error": "None applies, since it gives no value."}}, "run_times": {"this_property": ["The learned potential PET-OMat, first guess at the structure, which DFT may not use (22 atoms): 8 s on 4 vCPUs (Intel Xeon).", "The learned potential PET-OMat, screening and relaxations of candidate slabs, 5 runs (at most 128 atoms): from 1.8 min (1 face) to 8.4 min (14 faces) on 16 vCPUs (AMD EPYC), summing to 19 min.", "r²SCAN single point, 29 runs: from 21 s (44 atoms, 6 k-points, cell with vacuum) to 11 min (88 atoms, 40 k-points, cell with vacuum) on 16 vCPUs (AMD EPYC), summing to 75 min.", "r²SCAN single point, 6 runs: from 32 s (22 atoms, 3×3×3 k-mesh) to 46 s (22 atoms, 28 k-points) on 4 vCPUs (AMD EPYC), summing to 4.1 min.", "r²SCAN relaxation in a fixed cell, 5 runs (cell with vacuum): from 57 s (44 atoms, 6 k-points, 8 steps) to 2.7 min (110 atoms, 4 k-points, 8 steps) on 16 vCPUs (AMD EPYC), summing to 7.3 min.", "r²SCAN single point with band energies, 2 runs (cell with vacuum): 2.8 min (66 atoms, 12 k-points, bands at 17 k-points) and 4.3 min (110 atoms, 4 k-points, bands at 14 k-points) on 16 vCPUs (AMD EPYC).", "r²SCAN single point with band energies, 2 runs (22 atoms, bands at 1 k-point): 27 s (18 k-points) and 37 s (32 k-points) on 4 vCPUs (AMD EPYC).", "HSE06 single point (22 atoms, 32 k-points): 32 s on 32 vCPUs (AMD EPYC).", "HSE06 single point, 2 runs (cell with vacuum): 3.9 min (66 atoms, 1 k-point) and 34 min (44 atoms, 6 k-points) on 16 vCPUs (AMD EPYC).", "Together these used 40 vCPU-hours.", "These runs were for 8 cuts of its faces together."]}}